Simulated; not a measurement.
{"formula": "ZnWO4", "space_group": "P2/c", "property": "relaxed structure and ground state", "method": {"name": "r²SCAN+rVV10", "program": "dft", "spin_orbit_shift_from": {"band gap": "r²SCAN+rVV10+SOC", "formation energy": "r²SCAN+rVV10+SOC"}, "in_general": "The crystal is relaxed with density functional theory in a plane-wave PAW code, using r²SCAN+rVV10, with spin. That is r²SCAN, a meta-GGA functional, with the nonlocal rVV10 term for dispersion forces. DFT starts from a learned potential's guess (PET-MAD or PET-OMat) where that lies near the starting structure, and from the starting structure too where the guess goes far. A few collinear magnetic orders are tried wherever a moment survives, and the relaxation keeps the starting symmetry unless such an order lowers it. All this is at 0 K, for perfectly ordered crystals, without zero-point energy, spin–orbit coupling or a Hubbard U."}, "structure": {"cell": {"a": 4.656, "b": 5.697, "c": 4.902, "beta": 90.47}, "sites": [["Zn", "2e", 0, 0.1787, 0.25], ["W", "2f", 0.5, 0.6834, 0.25], ["O", "4g", 0.2435, 0.1224, 0.5967], ["O", "4g", 0.2821, 0.3944, 0.064]], "relaxed_in": "r²SCAN+rVV10", "starting_structure": "a measured one from the Crystallography Open Database", "before_relaxation": {"space_group": "P2/c", "cell": {"a": 4.699, "b": 5.729, "c": 4.937, "beta": 90.61}, "sites": [["Zn", "2e", 0, 0.184, 0.25], ["W", "2f", 0.5, 0.6826, 0.25], ["O", "4g", 0.2435, 0.1223, 0.6004], ["O", "4g", 0.2831, 0.3949, 0.0637]]}}, "values": {"volume_Å3_per_atom": 10.84, "density_g_per_cm3": 8.0, "formation_energy_eV_per_atom": -2.184, "cohesive_energy_eV_per_atom": 5.76, "band_gap_eV": 3.27, "least_direct_gap_eV": 3.32, "formation_energy_with_spin_orbit_eV_per_atom": -2.175, "band_gap_with_spin_orbit_eV": 3.25, "magnetic_order": "none"}, "measured": ["Measured at 293 K: a = 4.699 Å, b = 5.729 Å, c = 4.937 Å and β = 90.61° (Acta Chemica Scandinavica, 1999; COD 1520641). The relaxed volume is 2.2% smaller. In the measured cell, the relaxed fractional coordinates put every atom within 0.03 Å of its measured place."], "notes_on_the_results": {"notes": ["Relaxed ZnWO₄: space group P2/c, 12 atoms in the primitive cell, 10.84 Å³ per atom, 8.00 g/cm³", "Neighbours: Zn has 6 O (2 at 2.02, 2 at 2.06 and 2 at 2.19 Å) [ZnO₆ octahedron, angles 77 to 105°]. W has 6 O (2 at 1.79, 2 at 1.90 and 2 at 2.13 Å) [WO₆ octahedron, uneven bonds, angles 74 to 104°]. O1 has 1 W at 1.79 Å and 2 Zn at 2.06 and 2.19 Å. O2 has 2 W at 1.90 and 2.13 Å and 1 Zn at 2.02 Å. The shortest Zn–Zn distance is 3.19 Å, W–W 3.22 Å and Zn–W 3.46 Å.", "Formation energy: −2.184 eV per atom, from hcp Zn (space group P6_3/mmc), bcc W (space group Im-3m) and O₂ molecules.", "Cohesive energy: 5.76 eV per atom, from free atoms. The elements' own are Zn 1.68, W 8.40, O 2.85. The calculated values leave out spin–orbit coupling.", "Magnetism: no moments survive from a start with parallel spins.", "Band gap (r²SCAN+rVV10): 3.27 eV, indirect, from a point near k = (0.01, 0.16, 0.29) to the zone-boundary point k = (0, 0.5, 0). The least direct gap is 3.32 eV, at the zone-boundary point k = (0, 0.5, 0). Here k is in the reciprocal axes of the conventional cell.", "Band gap in r²SCAN+rVV10, with spin–orbit coupling: 3.25 eV, against 3.27 eV without it. With it the least direct gap is 3.31 eV.", "In r²SCAN+rVV10 the coupling raises the formation energy by 0.009 eV per atom, to −2.175."]}, "run_times": {"this_calculation": ["r²SCAN+rVV10 single point, 2 runs (12 atoms): 5 s (48 k-points) and 20 s (72 k-points, spin-polarised) on 4 vCPUs (Intel Xeon).", "r²SCAN+rVV10 single point (12 atoms, 300 k-points): 6 s on 16 vCPUs (Intel Xeon).", "r²SCAN+rVV10 relaxation (12 atoms, 72 k-points, 5 steps): 21 s on 16 vCPUs (Intel Xeon).", "r²SCAN+rVV10 single point with band energies (12 atoms, 72 k-points, bands at 164 k-points): 5 s on 16 vCPUs (Intel Xeon).", "r²SCAN+rVV10 single point with band energies (12 atoms, 72 k-points, bands at 32 k-points): 28 s on 4 vCPUs (Intel Xeon).", "r²SCAN+rVV10+SOC single point with band energies (12 atoms, 48 k-points, bands at 14 k-points): 65 s on 16 vCPUs (Intel Xeon).", "Together these used 29 vCPU-minutes."]}}